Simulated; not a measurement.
{"formula": "La6Ti2O5S8", "space_group": "P2_1/m", "property": "band gap under pressure", "method": {"name": "r²SCAN, from cells of slightly less and more volume with the shape and atoms relaxed, at 0 K", "program": "dft", "known_error": "In our tests of r²SCAN on nine mostly stiff crystals without moments, the gap's dE/d ln V was on average 1.0 eV from the measured one and its dE/dP 7 meV per GPa, though a soft crystal's error per GPa can be many times that."}, "notes": ["The remaining notes are on the crystal's structure and ground state.", "The gap in r²SCAN is typically 20 to 30% too narrow, by our tests."], "caution": "Some of these results are doubtful; see the notes after them.", "values": {"gap_slope_with_pressure_meV_per_GPa": -10.5, "gap_slope_with_log_volume_eV": 0.88, "least_direct_gap_slope_with_log_volume_eV": 0.88, "hydrostatic_bulk_modulus_GPa": 83.8}, "structure": {"cell": {"a": 12.765, "b": 4.011, "c": 16.493, "beta": 97.1}, "sites": [["La", "2e", 0, 0.25, 0.1198], ["La", "2e", 0.0679, 0.25, 0.3828], ["La", "2e", 0.3958, 0.25, 0.3735], ["La", "2e", 0.6146, 0.25, 0.1026], ["La", "2e", 0.6804, 0.25, 0.8516], ["La", "2e", 0.7297, 0.25, 0.3975], ["Ti", "2e", 0.156, 0.25, 0.732], ["Ti", "2e", 0.442, 0.25, 0.7268], ["O", "2e", 0.2886, 0.25, 0.6927], ["O", "2e", 0.4541, 0.25, 0.8387], ["O", "2e", 0.5666, 0.25, 0.2817], ["O", "2e", 0.5836, 0.25, 0.7136], ["O", "2e", 0.8475, 0.25, 0.283], ["S", "2e", 0.0878, 0.25, 0.5681], ["S", "2e", 0.1969, 0.25, 0.8725], ["S", "2e", 0.2252, 0.25, 0.2312], ["S", "2e", 0.392, 0.25, 0.0348], ["S", "2e", 0.4308, 0.25, 0.5618], ["S", "2e", 0.7642, 0.25, 0.5761], ["S", "2e", 0.8872, 0.25, 0.9541], ["S", "2e", 0.9723, 0.25, 0.7452]], "relaxed_in": "r²SCAN", "starting_structure": "a calculated one from the Materials Project"}, "ground_state": {"method": "r²SCAN", "program": "dft", "energy_above_hull_meV_per_atom": 3, "band_gap_eV": 1.7, "magnetic_order": "none"}, "notes_on_the_results": {"notes": ["With 2% less and more volume (steps of 0.02 in ln V), and the shape and atoms relaxed, the pressure changes by +1.76 and −1.60 GPa, which is a bulk modulus of 83.8 GPa. Each 1% of volume changes a by 0.43%, b by 0.19% and c by 0.40%, and the angles too.", "The r²SCAN gap changes by −18 meV when squeezed and by +17 meV when stretched, so dE/d ln V is 0.88 eV and dE/dP is −10.5 meV per GPa.", "The gap stays direct, so the least direct gap has nearly the same slope.", "A small strain leads to a lower energy, so the structure may be unstable, and these results are for it with its symmetry kept.", "A slope of under 1 eV in the volume is within the method's error, so even its sign is unsure."]}, "run_times": {"this_property": ["r²SCAN relaxation in a fixed cell, 7 runs (42 atoms, 48 k-points): from 59 s (5 steps) to 2.2 min (9 steps) on 16 vCPUs (AMD EPYC), summing to 11 min.", "r²SCAN single point with band energies, 3 runs (42 atoms, 12 k-points, bands at 21 k-points): 22 to 28 s each on 16 vCPUs (AMD EPYC), summing to 74 s.", "Together these used 3.1 vCPU-hours."]}}